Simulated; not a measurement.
{"formula": "Hf7ZrO16", "space_group": "P1", "property": "point defect", "of": {"defect": "Cr on Hf's site", "site": ["Hf", "1a", 0.5324, 0.0313, 0.5646]}, "method": {"name": "r²SCAN supercell at one k-point, searched from several starting structures in PBEsol, relaxed in VASP, given its energies by single points in our DFT code, corrected for its size, and set against HSE06's band edges", "program": "VASP 6.6.1 for the supercells' structures, with our DFT code for their energies, our DFT code for the band edges and the permittivity, and pydefect 0.10.1 for the correction", "known_error": "Twenty-nine levels of Ti to Cu, nearly all in tetrahedral semiconductors, were 0.2 eV from measured ones on average, but both in gaps of over 3.5 eV were 0.8 too high; formation energies were 0.5 eV off for Schottky and Frenkel pairs, nearly all in halides, and a like calculation of neutral oxygen vacancies was 0.8 eV off. All those tests but the oxygen vacancies' had VASP's energies for the supercells, and not our DFT code's. The cells weren't relaxed again in our DFT code, which would usually change the energies only slightly."}, "notes": ["The remaining notes are on the crystal's structure and ground state.", "The gap in r²SCAN is typically 20 to 30% too narrow, by our tests."], "caution": "Some of these results are doubtful; see the notes after them.", "structure": {"cell": {"a": 7.137, "b": 7.146, "c": 7.276, "alpha": 119.25, "beta": 119.16, "gamma": 90.33}, "sites": [["Hf", "1a", 0, 0, 0], ["Hf", "1a", 0.0167, 0.0165, 0.4999], ["Hf", "1a", 0.0326, 0.5323, 0.5653], ["Hf", "1a", 0.0493, 0.5493, 0.065], ["Hf", "1a", 0.4997, 0.4991, 0.0001], ["Hf", "1a", 0.5324, 0.0313, 0.5646], ["Hf", "1a", 0.5497, 0.0486, 0.0646], ["Zr", "1a", 0.5174, 0.5161, 0.5013], ["O", "1a", 0.0004, 0.8604, 0.6645], ["O", "1a", 0.1216, 0.3709, 0.7642], ["O", "1a", 0.1782, 0.928, 0.3012], ["O", "1a", 0.1861, 0.5481, 0.398], ["O", "1a", 0.3207, 0.1787, 0.1639], ["O", "1a", 0.3693, 0.7268, 0.8975], ["O", "1a", 0.389, 0.1384, 0.8005], ["O", "1a", 0.4096, 0.6602, 0.2634], ["O", "1a", 0.5011, 0.359, 0.6654], ["O", "1a", 0.6224, 0.8726, 0.7653], ["O", "1a", 0.6784, 0.4272, 0.2992], ["O", "1a", 0.6877, 0.0481, 0.3991], ["O", "1a", 0.8202, 0.6811, 0.1643], ["O", "1a", 0.8688, 0.2279, 0.8988], ["O", "1a", 0.8918, 0.6402, 0.802], ["O", "1a", 0.9104, 0.1598, 0.2646]], "relaxed_in": "r²SCAN", "starting_structure": "an ordered model of a disordered alloy, made by putting other elements into a structure from the Materials Project or the Crystallography Open Database and relaxing it with the learned potential PET-OMat"}, "values": {"host_band_gap_eV": 5.91, "stable_charges": null, "transition_levels": [{"charges": "-3/-4", "above_valence_band_eV": null, "below_conduction_band_eV": null}], "formation_energy_with_fermi_level_at_valence_band_top_eV": {"-3": null, "-4": 19.47}, "formation_energy_with_fermi_level_in_mid_gap_eV": null, "growth_for_these_energies": {"favours_the_defect": "most", "chemical_potentials_from_elements_at_0_K_eV": {"Cr": -4.44, "Hf": -9.21}, "in_equilibrium_with": ["the phases into which the crystal would decompose, in its place", "O₂ gas at 1000 K and 1 bar", "solid ZrO₂ from the Materials Project", "solid Cr₂O₃ from the Materials Project"]}, "unpaired_electrons": {"-4": 4}}, "ground_state": {"method": "r²SCAN", "program": "our DFT code", "energy_above_hull_meV_per_atom": 20, "magnetic_order": "none"}, "notes_on_the_results": {"notes": ["Charges from +2 to −4 were calculated, in a supercell of 96 atoms whose images lie 10.1 Å apart. There, at one mean-value k-point, away from Γ, VASP relaxed 46 defect structures with PBEsol, and then, with r²SCAN, the best at each charge that the defect held. A relaxation stops, often at its first step in the second functional, once it is predicted to gain under 4 meV more in the first or 8 meV in the second, and that gain is counted. One that runs out of steps may have up to 50 meV left. The size correction (after Kumagai and Oba) uses a static permittivity of 20 to 24 by axis. Of three sites it is on the one that is lowest at a charge of +2, by 0.01 and 0.04 eV in PBEsol. Its other charges were started only there, and on another site its levels may differ. Of the seven sites that Hf has, only three were calculated.", "Aligned by the mean electrostatic potential, HSE06's valence-band top lies 0.72 eV below r²SCAN's, and its conduction-band bottom 0.45 eV above r²SCAN's, whose gap is 4.74 eV with the supercell's settings. These values leave out spin–orbit coupling, which narrows the ground state's gap by 0.04 eV. Unless it is said below, a deep level stays put while those edges move, so its depth changes by that edge's shift.", "The formation energies and levels are from single points in our DFT code with r²SCAN, at the same k-point, on the structures that VASP relaxed: the perfect cell's and the defect's at charges of +2, +1, 0, −1, −2 and −4. The elements' energies are our DFT code's too, as the chemical potentials are. The structures, the spins, the orbitals that decide which states count and the relaxation that follows a capture are VASP's. So are r²SCAN's own gap and band edges above. Any other structure's energy is VASP's, plus the two codes' difference at the nearest of those charges.", "The level (−3/−4) isn't given: a further hole may well be held like the one before it, but this method can't show how deeply. Whatever that state's energy, the charges −2 and −4 cross 5.80 eV above the valence-band top and 0.11 eV below the conduction-band bottom.", "At a charge of +2, it has 6 O at 1.64 to 2.22 Å, where Hf had 7 O at 2.03 to 2.24 Å. At a charge of +1, with one unpaired electron and 79% of the atoms' spin on one Cr, it has 6 O at 1.65 to 2.15 Å, where Hf had 7 O at 2.03 to 2.24 Å, and lies 0.3 Å off the site. At a charge of 0, with two unpaired electrons and 91% of the atoms' spin on one Cr, it has 6 O at 1.82 to 2.17 Å, where Hf had 7 O at 2.03 to 2.24 Å. At a charge of −1, with three unpaired electrons and 97% of the atoms' spin on one Cr, it has 6 O at 1.94 to 2.18 Å, where Hf had 7 O at 2.03 to 2.24 Å, and lies 0.3 Å off the site. At a charge of −2, with four unpaired electrons and 95% of the atoms' spin on one Cr, it has 5 O at 2.03 to 2.24 Å, where Hf had 7 O at 2.03 to 2.24 Å.", "These energies put the crystal 20 meV per atom above its competing phases of other formulas, which is within the functional's error, so it is taken as level with them, which narrows the chemical potentials' range or fixes them.", "The following capture's numbers are only for information, and aren't settled, since the energy of one of its two charges isn't. At a charge of 0 the defect can capture an electron from the conduction-band bottom, which frees 3.87 eV. The atoms then move, by 2.4 amu^½ Å in mass-weighted distance, and give 1.18 eV to phonons, so the emission peaks at 2.68 eV. Of that relaxation, 0.32 eV is the correction for the cell's size, mostly for the ions' polarisation beyond it. The motion and its forces are only those within the cell. By the forces that set off that motion, the phonons' mean energy is 70 meV, and so the Huang–Rhys factor is 17. That makes the band 0.68 eV wide at half its height in the cold, and 0.73 eV at 300 K. The two states' parabolas cross 1.5 eV up, which is the classical barrier to capture without light. Any error in HSE06's gap passes into these energies.", "At a charge of 0 and −2 at least one starting structure didn't settle, or rearranged the whole cell, and is left out. Where Cr has a partly filled d or f shell, its levels are less sure, since r²SCAN misplaces such a shell.", "These further numbers aren't settled. A state at a charge of −3 isn't counted, since some of the charge is in a band. If it is counted, then by r²SCAN's own states, at +2, +1, 0, −1, −2, −3 and −4, the metastable (−3/−4) lies 0.43 eV below the conduction-band bottom. A carrier in a wide orbital is counted from its band edge there, and moves with it from r²SCAN to HSE06. The energy of so spread an electron depends on the cell. At its one k-point, the perfect crystal's lowest empty level lies 0.04 eV above the conduction-band bottom.", "Whether a charge more positive than −3 is stable isn't known, since that turns on an energy that this method can't give.", "These numbers aren't settled, and are only for information. The charges that came out stable are +2, +1, 0, −1, −2 and −4. With the Fermi level at the valence-band top, the formation energy came out at −1.14 eV at a charge of +2, −0.12 eV at +1, 1.33 eV at 0, 3.37 eV at −1, 7.87 eV at −2 and 19.22 eV or less at −3. A bound isn't a run's energy, but that of the next charge with a weakly bound carrier added. Counted from the valence-band top, the runs put the level (+2/+1) at 1.02 eV, the level (+1/0) at 1.45 eV, the level (0/−1) at 2.04 eV, the level (−1/−2) at 4.50 eV and the level (−2/−4) at 5.80 eV. In mid-gap the formation energy came out at 0.42 eV.", "O₂ is taken as no richer than at 1000 K and 1 bar, and all else is at 0 K. With the Fermi level less than 1.04 eV below the conduction-band bottom its energy is below zero, so it would form until it had pushed the Fermi level back.", "Its structure at a charge of −4 isn't described here, and may differ by bonds that are broken or made. Only the nearest neighbours are listed, so longer bonds may be left out. HSE06 often makes so wide a gap too narrow, by a few tenths of an eV or, in the widest, by over 2 eV, so levels may lie further from one edge or both than is given, and one just inside the true gap may be missed. The edges' error also passes into the formation energies of charged states, and of those with a shallow or localised carrier."]}, "run_times": {"this_property": ["Our DFT code, r²SCAN single point (24 atoms, 48 k-points): 9 s on 16 vCPUs (AMD EPYC).", "Our DFT code, r²SCAN single point, 7 runs (96 atoms, 1 k-point): from 51 s to 2.7 min (spin-polarised) on 4 vCPUs (Intel Xeon), summing to 12 min.", "Our DFT code, HSE06 single point with band energies (24 atoms, 3×3×3 k-mesh, bands at 3 k-points): 2.9 min on 16 vCPUs (AMD EPYC).", "Our DFT code, r²SCAN single point with band energies (24 atoms, 4×4×4 k-mesh, bands at 4 k-points): 17 s on 16 vCPUs (AMD EPYC).", "Our DFT code, r²SCAN DFPT Γ-point phonons, permittivity and Born charges with their ground state (24 atoms, 48 k-points, 48-point k-mesh for the density and further k-points of its own for the field's response): 2.4 min on 16 vCPUs (AMD EPYC).", "pydefect, finite-size charge corrections, 40 runs: 2 to 3 s each on 4 vCPUs, summing to 1.7 min.", "Its runs, timed or not, include those on the perfect crystal, and any on an element, but not those behind its hull of competing phases."]}}